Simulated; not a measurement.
{"material": "amorphous SiO₂/largely crystalline HfO₂ with an oxide layer of 50% Tm and 50% Zr", "family": "dipole layers between amorphous silica and largely crystalline hafnia", "design": {"dopant": "Tm", "codopant": "Zr", "share": 50}, "added_cations_1e14_per_cm2": {"Tm": 3.63, "Zr": 3.63}, "method": "Learned potentials made this structure. NEP89 quenched the two films, and PET-MAD relaxed them, and then, with every mass set to 25 u, melted the middle of the stack at 5000 K, held it at 3200 K for 4.5 ps, cooled it to 1400 K in 9 ps and then to 100 K, and relaxed it. r²SCAN in our DFT code at 500 eV (PAW, Γ point, dipole correction) then relaxed it for up to 12 steps, towards 0.12 eV/Å. Atoms tagged 0 stayed where the potentials put them, and those tagged 2 moved as one body. The undoped stacks' and crystalline oxides' values were calculated beforehand in our DFT code, with the same PAW files. A threshold shift is the vacuum step of a blank, which is the same stack with a layer of HfO₂, less this stack's. The learned potential is poor for open 4f shells, so it melted Lu in place of Tm, and only the DFT relaxation tells the two apart. There Tm is trivalent, with its 4f electrons held in the core, so their levels are left out of the gap.", "check_against_measurements": "This method missed its check: for six elements, differences between mean shifts were 0.32 V off, where 0.25 was allowed and predicting no change gives 0.44. That supports a large change's direction, and not its size. The other quantities are unchecked. No measured shift was compared for Tm. No measured shift was compared for Zr.", "limits": "There is no silicon channel, gate metal or fixed charge, and the layer was put at the interface by hand. The potentials have no explicit long-range electrostatics. PET-MAD's energies favour large dipoles more than r²SCAN's do, so it probably exaggerates differences between layers. The slab's free faces can set its gap. The melt's height is fixed by an assumed volume for each oxide, which the added thickness mostly repeats.", "note": "This is one small glass. Its step scatters from glass to glass by 0.6 to 1.2 V, depending on the layer, so only the mean of many is a prediction. A state's shares are as our DFT code divides it among the atoms, and another division would give other shares.", "caution": "Some of these results are doubtful; see the notes after them.", "zero_of_the_shifts": "The blank only adds HfO₂ to HfO₂, which should shift nothing, yet its vacuum step lies 0.26 ± 0.05 V from that of the stack with no layer, for an unknown cause. So the zero of these shifts is unsure by about that much, and those from the blank were mostly more negative than the measured ones. This layer's mean shift is negative from the blank and positive from the stack with no layer, so the calculation doesn't show which way it moves a threshold.", "threshold_shift_of_all_cells_V": {"mean": -0.135, "standard_error": 0.071, "cells": 128, "mean_from_the_stack_with_no_layer": 0.13}, "r2SCAN": {"vacuum_step_hafnia_less_silica_eV": -0.901, "slab_gap_eV": 4.352, "highest_filled_state_shares": {"O": 0.93, "Si": 0.0, "Hf": 0.04, "Zr": 0.02, "Tm": 0.01}, "lowest_empty_state_shares": {"O": 0.39, "Si": 0.0, "Hf": 0.6, "Zr": 0.0, "Tm": 0.0}, "threshold_shift_V": -0.994, "largest_force_left_eV_per_angstrom": 1.269, "dopants": {"Tm": {"effective_coordination_number": 5.14, "oxygen_bond_angstrom": 2.212, "share_of_its_oxygens_on_Si": 0.37, "share_of_its_oxygens_on_Hf": 0.53}, "Zr": {"effective_coordination_number": 5.17, "oxygen_bond_angstrom": 2.065, "share_of_its_oxygens_on_Si": 0.17, "share_of_its_oxygens_on_Hf": 0.72}}, "Si_O_Si_bridges": 43, "oxygens_on_one_Si": 10, "O_O_bonds": 0}, "structure_from_the_learned_potentials": {"cell_angstrom": [10.5, 10.5, 29.0], "elements": "O O O O Si Si O Si Si Si Si O O Si O O O O Si O O O Si O O O Si Si O Si Si Si Si O O O O Si O O O Si O Si O O O O Si O O O O O O Si Si O Si O O O O O Si O O O O Si O O Hf O O O O O O O O O O O O O O Hf O Hf O Hf O O Hf O O O O O Hf Hf O Hf O O O O O Hf O Hf Hf Hf O Hf O Hf O Hf O O O O O O Hf Hf Hf O Hf O O O Hf Hf Hf O O O O Hf Hf O O O O O O O Zr Tm O O Tm O Tm O Zr O O O Zr Tm Zr O", "tags": "1110011010111111010010010010010001010111011110111000001101001110101001011121111211222112221122121211212122222221122212121212111222121121211211121111111111111111111111", "positions_angstrom": [[1.509, 4.369, 11.143], [0.304, 8.664, 11.934], [3.938, 2.452, 17.007], [1.158, 9.436, 7.22], [10.282, 9.322, 8.026], [5.261, 4.472, 13.189], [2.429, 2.274, 12.161], [3.871, 9.848, 6.534], [2.205, 3.828, 12.488], [7.702, 5.45, 6.486], [3.796, 0.206, 9.429], [4.805, 4.95, 9.163], [1.352, 6.787, 10.426], [7.72, 6.268, 13.658], [4.685, 9.09, 16.519], [9.863, 1.698, 14.451], [6.388, 6.367, 6.287], [3.657, 4.681, 12.745], [8.786, 3.986, 8.879], [4.925, 8.612, 6.364], [10.235, 4.715, 9.246], [4.45, 1.598, 8.856], [5.206, 7.167, 7.047], [8.906, 2.392, 16.617], [5.641, 7.363, 8.612], [8.546, 9.056, 5.446], [4.376, 7.418, 16.685], [4.771, 2.083, 7.343], [7.656, 3.997, 5.751], [1.173, 5.241, 9.842], [1.164, 9.407, 5.608], [3.706, 4.853, 7.943], [9.131, 0.048, 5.849], [6.939, 5.879, 10.476], [3.899, 6.18, 7.007], [8.135, 3.576, 10.299], [9.299, 10.493, 7.479], [7.415, 4.593, 11.341], [8.348, 9.711, 11.516], [6.101, 3.847, 11.948], [9.624, 7.906, 7.566], [9.937, 9.784, 11.146], [3.034, 8.569, 11.908], [7.304, 9.308, 12.753], [4.818, 9.754, 10.247], [0.422, 7.996, 5.2], [2.538, 0.422, 10.431], [4.724, 7.047, 10.918], [5.552, 6.26, 9.777], [3.931, 3.467, 7.111], [6.352, 2.299, 7.21], [4.395, 0.877, 6.299], [0.125, 0.099, 5.143], [2.744, 9.601, 5.35], [5.592, 7.215, 17.85], [1.758, 0.856, 11.812], [9.46, 7.758, 5.93], [8.636, 6.252, 14.974], [7.792, 2.586, 6.557], [8.871, 6.288, 5.71], [8.334, 5.196, 12.538], [1.393, 4.042, 13.851], [6.104, 5.821, 13.642], [8.246, 1.367, 5.567], [4.582, 8.593, 11.339], [8.867, 2.793, 7.768], [0.16, 0.726, 11.46], [2.251, 5.004, 8.641], [7.91, 5.144, 8.091], [1.565, 7.651, 11.825], [3.472, 9.816, 8.122], [10.266, 9.452, 9.602], [4.372, 4.171, 19.796], [2.001, 9.535, 15.978], [1.545, 9.293, 23.854], [0.749, 0.546, 18.026], [3.954, 5.58, 16.593], [5.908, 3.634, 18.575], [3.19, 5.905, 20.222], [6.787, 5.795, 23.857], [0.507, 9.26, 19.817], [0.536, 3.893, 17.852], [1.859, 7.543, 22.038], [9.602, 9.298, 23.805], [9.599, 5.802, 23.812], [3.286, 0.339, 18.133], [7.397, 10.48, 13.829], [5.64, 0.545, 23.426], [4.39, 4.052, 21.844], [8.232, 5.798, 22.335], [3.155, 9.192, 20.098], [7.235, 9.412, 18.496], [4.389, 0.545, 21.839], [7.115, 4.047, 22.041], [1.683, 5.738, 17.947], [7.114, 0.546, 22.041], [0.487, 5.837, 19.604], [4.345, 5.805, 23.802], [8.484, 4.182, 18.387], [0.657, 2.31, 19.864], [5.644, 4.047, 23.429], [4.464, 0.312, 19.773], [7.114, 7.547, 22.044], [7.595, 2.324, 18.136], [1.863, 0.545, 22.037], [9.642, 0.547, 21.851], [9.601, 2.296, 23.806], [6.788, 9.297, 23.857], [1.86, 4.049, 22.032], [2.977, 9.294, 22.321], [4.346, 9.298, 23.794], [10.007, 0.59, 19.725], [1.787, 9.31, 18.126], [0.397, 0.545, 23.432], [9.641, 4.049, 21.852], [5.639, 7.546, 23.43], [7.588, 9.414, 16.493], [0.398, 4.046, 23.433], [6.779, 5.115, 16.644], [0.395, 7.544, 23.436], [0.382, 7.728, 17.781], [1.544, 5.792, 23.855], [5.7, 5.817, 19.963], [1.544, 2.299, 23.848], [5.698, 9.085, 19.838], [3.598, 2.224, 20.12], [8.315, 0.691, 15.462], [2.98, 5.796, 22.324], [8.23, 9.297, 22.333], [4.347, 2.297, 23.793], [9.952, 4.014, 19.714], [6.788, 2.296, 23.853], [8.529, 2.287, 20.131], [3.968, 7.341, 15.06], [8.232, 2.296, 22.332], [9.789, 7.55, 19.689], [2.979, 2.298, 22.319], [8.468, 9.238, 20.173], [6.544, 1.777, 16.299], [9.642, 7.544, 21.851], [8.503, 5.872, 20.236], [4.452, 7.462, 19.695], [7.124, 5.708, 18.518], [4.389, 7.545, 21.841], [8.568, 0.469, 18.305], [1.493, 2.205, 16.067], [9.873, 9.818, 15.458], [2.868, 4.177, 18.505], [8.282, 7.481, 18.204], [7.787, 7.826, 13.182], [5.225, 3.972, 16.413], [10.424, 3.619, 15.66], [1.661, 6.889, 13.203], [1.033, 5.656, 16.083], [9.22, 7.911, 16.2], [5.112, 3.559, 14.48], [2.554, 5.742, 14.661], [6.035, 0.724, 18.579], [2.042, 2.291, 18.048], [5.65, 9.046, 12.491], [1.889, 0.056, 13.25], [4.243, 0.592, 14.669], [4.806, 0.663, 16.478], [3.448, 9.258, 14.328], [0.931, 0.556, 15.029], [3.098, 7.524, 17.905]]}, "structure_after_r2SCAN": {"cell_angstrom": [10.5, 10.5, 29.0], "elements": "O O O O Si Si O Si Si Si Si O O Si O O O O Si O O O Si O O O Si Si O Si Si Si Si O O O O Si O O O Si O Si O O O O Si O O O O O O Si Si O Si O O O O O Si O O O O Si O O Hf O O O O O O O O O O O O O O Hf O Hf O Hf O O Hf O O O O O Hf Hf O Hf O O O O O Hf O Hf Hf Hf O Hf O Hf O Hf O O O O O O Hf Hf Hf O Hf O O O Hf Hf Hf O O O O Hf Hf O O O O O O O Zr Tm O O Tm O Tm O Zr O O O Zr Tm Zr O", "tags": "1110011010111111010010010010010001010111011110111000001101001110101001011121111211222112221122121211212122222221122212121212111222121121211211121111111111111111111111", "positions_angstrom": [[1.584, 3.918, 10.972], [0.37, 8.398, 11.922], [3.712, 1.952, 16.958], [1.158, 9.436, 7.22], [10.282, 9.322, 8.026], [5.172, 4.224, 13.142], [2.477, 2.027, 12.354], [3.871, 9.848, 6.534], [2.188, 3.596, 12.423], [7.702, 5.45, 6.486], [3.817, 0.186, 9.448], [4.852, 4.896, 9.1], [1.451, 6.453, 10.66], [7.658, 5.915, 13.724], [5.0, 8.811, 17.373], [9.745, 1.254, 14.521], [6.388, 6.367, 6.287], [3.601, 4.514, 12.662], [8.786, 3.986, 8.879], [4.925, 8.612, 6.364], [10.228, 4.681, 9.283], [4.45, 1.598, 8.856], [5.206, 7.167, 7.047], [8.697, 1.97, 16.64], [5.641, 7.363, 8.612], [8.546, 9.056, 5.446], [4.353, 7.375, 16.984], [4.771, 2.083, 7.343], [7.656, 3.997, 5.751], [1.208, 5.028, 9.88], [1.164, 9.407, 5.608], [3.706, 4.853, 7.943], [9.131, 0.048, 5.849], [6.902, 5.787, 10.499], [3.899, 6.18, 7.007], [8.089, 3.489, 10.241], [9.299, 10.493, 7.479], [7.34, 4.441, 11.31], [8.44, 9.339, 11.596], [6.036, 3.653, 11.885], [9.624, 7.906, 7.566], [9.997, 9.549, 11.187], [3.088, 8.49, 11.802], [7.379, 8.97, 12.823], [4.873, 9.726, 10.236], [0.422, 7.996, 5.2], [2.574, 0.347, 10.48], [4.641, 6.941, 10.821], [5.56, 6.203, 9.738], [3.931, 3.467, 7.111], [6.352, 2.299, 7.21], [4.395, 0.877, 6.299], [0.125, 0.099, 5.143], [2.744, 9.601, 5.35], [5.362, 6.464, 17.926], [1.794, 0.641, 11.911], [9.46, 7.758, 5.93], [8.525, 5.655, 15.039], [7.792, 2.586, 6.557], [8.871, 6.288, 5.71], [8.28, 4.976, 12.511], [1.292, 3.931, 13.695], [6.027, 5.554, 13.627], [8.246, 1.367, 5.567], [4.647, 8.495, 11.255], [8.867, 2.793, 7.768], [0.199, 0.49, 11.551], [2.251, 5.004, 8.641], [7.91, 5.144, 8.091], [1.696, 7.485, 11.889], [3.472, 9.816, 8.122], [10.3, 9.36, 9.61], [4.208, 3.618, 19.848], [2.118, 9.226, 16.016], [1.452, 8.745, 23.89], [0.511, 0.015, 17.977], [3.346, 4.723, 16.587], [5.687, 3.121, 18.559], [3.088, 5.382, 20.263], [6.695, 5.247, 23.892], [0.371, 8.787, 19.889], [0.334, 3.485, 17.799], [1.767, 6.995, 22.073], [9.51, 8.75, 23.84], [9.506, 5.254, 23.847], [3.049, -0.075, 18.261], [7.424, 10.157, 13.868], [5.547, -0.003, 23.461], [4.297, 3.504, 21.88], [8.139, 5.25, 22.371], [3.032, 8.642, 20.145], [6.999, 8.919, 18.429], [4.297, -0.003, 21.875], [7.022, 3.499, 22.077], [1.594, 5.181, 17.86], [7.021, -0.002, 22.076], [0.387, 5.359, 19.583], [4.253, 5.257, 23.838], [8.309, 3.657, 18.477], [0.448, 1.801, 19.804], [5.551, 3.499, 23.464], [4.328, -0.237, 19.817], [7.021, 6.999, 22.079], [7.381, 1.849, 18.176], [1.77, -0.003, 22.073], [9.549, -0.001, 21.886], [9.509, 1.748, 23.842], [6.696, 8.749, 23.893], [1.767, 3.501, 22.067], [2.885, 8.746, 22.357], [4.254, 8.75, 23.83], [9.758, 0.071, 19.696], [1.62, 8.854, 18.25], [0.304, -0.003, 23.468], [9.548, 3.501, 21.888], [5.546, 6.998, 23.465], [7.488, 8.821, 16.441], [0.305, 3.498, 23.468], [6.567, 4.564, 16.677], [0.302, 6.996, 23.471], [0.25, 7.302, 17.815], [1.451, 5.244, 23.891], [5.61, 5.246, 20.068], [1.452, 1.751, 23.884], [5.602, 8.53, 19.921], [3.516, 1.683, 20.222], [8.22, 0.191, 15.608], [2.887, 5.248, 22.359], [8.137, 8.749, 22.369], [4.254, 1.749, 23.829], [9.839, 3.568, 19.723], [6.695, 1.748, 23.888], [8.351, 1.701, 20.144], [4.007, 7.091, 15.463], [8.139, 1.748, 22.367], [9.648, 7.046, 19.694], [2.886, 1.75, 22.355], [8.329, 8.772, 20.129], [6.372, 1.266, 16.356], [9.549, 6.996, 21.887], [8.41, 5.36, 20.262], [4.36, 6.907, 19.816], [6.97, 5.169, 18.563], [4.296, 6.997, 21.877], [8.36, -0.038, 18.167], [1.286, 1.82, 16.08], [9.817, 9.329, 15.51], [2.586, 3.572, 18.708], [8.114, 6.944, 18.21], [7.837, 7.524, 13.452], [4.951, 3.515, 16.399], [10.159, 3.222, 15.674], [1.967, 6.969, 13.368], [0.771, 5.316, 16.036], [9.148, 7.394, 16.223], [4.94, 3.274, 14.39], [2.455, 5.392, 14.77], [5.895, 0.288, 18.687], [1.816, 1.786, 18.057], [5.802, 8.697, 12.368], [1.897, -0.201, 13.33], [4.533, -0.256, 14.719], [4.646, 0.234, 16.562], [3.265, 8.747, 14.206], [0.798, 0.128, 15.11], [2.989, 7.107, 17.93]]}, "notes_on_the_results": {"known_limit": "Where our DFT code holds a lanthanide's 4f shell in the core, it uses pslibrary's PAW files with an added f projector. That projector was set by agreement with VASP, so a repeat in VASP isn't wholly independent. "}, "run_times": ["melt and quench of 2 cells with the learned potential PET-MAD, 64 runs (166 atoms): 2,627 to 6,850 s each on 4 vCPUs (AMD EPYC, Intel Xeon).", "r²SCAN relaxation in our DFT code, 128 runs (166 atoms): 137 to 1,995 s each on 16 vCPUs (AMD EPYC, Intel Xeon).", "HSE06 single point in our DFT code, 4 runs (166 atoms): 693 to 1,357 s each on 16 vCPUs (AMD EPYC, Intel Xeon)."]}